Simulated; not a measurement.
{"formula": "Nd7O5(SeO3)4Cl3", "space_group": "P-1", "property": "effective masses", "method": {"name": "r²SCAN without spin–orbit coupling or phonons, as the bare bands' conductivity masses, averaged over each edge's carriers at 300 K", "program": "Our DFT code and BoltzTraP2 26.3.1"}, "notes": ["A carrier's mass is the harmonic mean over directions.", "The distance to the next band is the least at one k-point, among the states within 0.1 eV of the edge.", "A density-of-states mass gives the effective density of states at 300 K, and can lie under the conductivity mass where a band isn't parabolic.", "Real 4f levels, which are left out, can lie within the gap, and then take the place of a band edge.", "Coordinates of k are in the reciprocal axes of the conventional cell.", "The remaining notes are on the crystal's structure and ground state.", "Nd is calculated as trivalent, with its 4f electrons held in the core, so their moment and levels are left out. Its PAW file is pslibrary's, regenerated with an added f projector that was set by agreement with VASP.", "The gap in r²SCAN is usually too narrow, but the 4f levels that are left out, above all Pr's and Tb's, can really lie inside a wide gap, and make the real one narrower still."], "caution": "Some of these results are doubtful; see the notes after them.", "values": {"electron_mass_mₑ": 5.6, "electron_masses_by_direction_mₑ": {"at 7° from b": 2.3, "at 7° from the normal to the bc plane": 15, "at 2° from c": 24}, "electron_density_of_states_mass_mₑ": 5.0, "effective_density_of_conduction_states_at_300_K_per_cm3": 2.8e+20, "conduction_bottom_at": "zone-boundary point k = (0.5, 0.5, 0)", "distance_to_the_next_conduction_band_eV": 0.05, "hole_mass_mₑ": 12, "hole_masses_by_direction_mₑ": {"at 8° from the normal to the bc plane": 7.6, "at 18° from the normal to the ab plane": 14, "at 19° from b": 26}, "hole_density_of_states_mass_mₑ": 7.4, "effective_density_of_valence_states_at_300_K_per_cm3": 5e+20, "valence_top_at": "Γ", "distance_to_the_next_valence_band_eV": 0.0}, "structure": {"cell": {"a": 6.989, "b": 9.584, "c": 15.738, "alpha": 87.66, "beta": 81.86, "gamma": 83.81}, "sites": [["Nd", "2i", 0.1095, 0.1596, 0.3095], ["Nd", "2i", 0.1206, 0.9926, 0.8661], ["Nd", "2i", 0.1335, 0.8388, 0.4483], ["Nd", "2i", 0.3382, 0.6387, 0.7545], ["Nd", "2i", 0.3661, 0.9974, 0.6284], ["Nd", "2i", 0.3682, 0.1597, 0.045], ["Nd", "2i", 0.376, 0.8458, 0.1923], ["Se", "2i", 0.1464, 0.7127, 0.9979], ["Se", "2i", 0.14, 0.2832, 0.7331], ["Se", "2i", 0.1949, 0.4423, 0.1641], ["Se", "2i", 0.3768, 0.2897, 0.4604], ["Cl", "2i", 0.2106, 0.6101, 0.5855], ["Cl", "2i", 0.348, 0.4028, 0.8762], ["Cl", "2i", 0.3704, 0.6063, 0.3288], ["O", "2i", 0.0033, 0.3875, 0.2323], ["O", "2i", 0.0307, 0.1445, 0.9972], ["O", "2i", 0.0432, 0.7779, 0.1977], ["O", "2i", 0.0815, 0.9592, 0.5758], ["O", "2i", 0.1123, 0.2221, 0.6375], ["O", "2i", 0.1627, 0.2252, 0.4624], ["O", "2i", 0.1659, 0.3825, 0.069], ["O", "2i", 0.188, 0.0536, 0.1645], ["O", "2i", 0.1989, 0.869, 0.7381], ["O", "2i", 0.2495, 0.745, 0.8949], ["O", "2i", 0.3132, 0.9569, 0.3314], ["O", "2i", 0.3167, 0.781, 0.0458], ["O", "2i", 0.3132, 0.1482, 0.7559], ["O", "2i", 0.3689, 0.3131, 0.1915], ["O", "2i", 0.4188, 0.0331, 0.9161], ["O", "2i", 0.452, 0.2436, 0.3551], ["O", "2i", 0.4878, 0.8485, 0.4926]], "relaxed_in": "r²SCAN", "starting_structure": "a calculated one from the Materials Project"}, "ground_state": {"method": "r²SCAN", "program": "our DFT code", "energy_above_hull_meV_per_atom": 0, "magnetic_order_without_4f_moments": "none"}, "notes_on_the_results": {"on_the_method": {"known_error": "We have no test on bands as narrow as its electrons' and holes', whose masses depend strongly on the functional, and whose real carriers often hop as small polarons."}}, "run_times": {"this_property": ["Our DFT code, r²SCAN single point with band energies, 5 runs (62 atoms, 12 k-points): from 46 s (bands at 31 k-points) to 4.2 min (bands at 320 k-points) on 16 vCPUs, summing to 13 min.", "BoltzTraP2, band interpolation and Boltzmann transport (62 atoms, 19 bands, 272 irreducible k-points): 5 s on 4 vCPUs (AMD EPYC).", "Together these used 3.5 vCPU-hours."]}}